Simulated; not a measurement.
{"formula": "La2Pt4CuSb3", "space_group": "P-4m2", "property": "plasma frequency and Fermi velocity", "method": {"name": "r²SCAN", "program": "The DFT code and BoltzTraP2 26.3.1", "known_error": "In our tests on 28 metals, its plasma frequencies missed the measured ones by 13% in the median and were mostly too high, most of all in the magnets Fe and FeSn, at 1.7 and 2.6 times the measured."}, "notes": ["BoltzTraP2 interpolated the bands from 252 irreducible k-points. The sums over the Fermi surface are at 300 K, without spin–orbit coupling. The plasma frequency is Drude's, unscreened. All electrons are taken to have one mean free path λ, which isn't calculated. Correlations that make electrons heavier are left out."], "values": {"plasma_frequency_eV": 3.5, "rms_fermi_velocity_1e5_m_per_s": 5.16, "resistivity_times_mean_free_path_1e-16_ohm_m2": 22.1, "lowest_plasma_frequency_eV": 2.14, "highest_plasma_frequency_eV": 4.0, "resistivity_times_mean_free_path_along_best_axis_1e-16_ohm_m2": 17.1, "resistivity_times_mean_free_path_along_worst_axis_1e-16_ohm_m2": 53.7}, "structure": {"cell": {"a": 4.586, "c": 10.332}, "sites": [["La", "2g", 0, 0.5, 0.2491], ["Pt", "1a", 0, 0, 0], ["Pt", "1b", 0.5, 0.5, 0], ["Pt", "2g", 0, 0.5, 0.6169], ["Cu", "1c", 0.5, 0.5, 0.5], ["Sb", "1d", 0, 0, 0.5], ["Sb", "2g", 0, 0.5, 0.8671]], "relaxed_in": "r²SCAN", "starting_structure": "a calculated one from the Alexandria database"}, "ground_state": {"method": "r²SCAN", "program": "dft", "energy_above_hull_meV_per_atom": 21, "magnetic_order": "none"}, "notes_on_the_results": {"notes": ["The plasma frequency is 4.00 eV in the ab plane and 2.14 along c, with a root mean square of 3.50. On their own k-mesh, these sums have 0.38 states per eV and atom at the Fermi level.", "The resistivity times λ is 17.1 × 10⁻¹⁶ Ω m² in the ab plane and 53.7 along c, with a harmonic mean of 22.1."]}, "run_times": {"this_property": ["r²SCAN single point with band energies (10 atoms, 196 k-points, bands at 50 k-points): 32 s on 4 vCPUs (AMD EPYC).", "r²SCAN single point with band energies, 4 runs (10 atoms, 196 k-points): from 15 s (bands at 105 k-points) to 36 s (bands at 320 k-points) on 16 vCPUs (AMD EPYC), summing to 1.7 min.", "BoltzTraP2, band interpolation and Boltzmann transport, 3 runs (10 atoms, 6 bands): from 3 s (50 irreducible k-points) to 4 s (252 irreducible k-points) on 4 vCPUs (AMD EPYC), summing to 11 s.", "Together these used 31 vCPU-minutes."]}}